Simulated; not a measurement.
{"formula": "Zn4P6N12Te", "space_group": "I-43m", "property": "spin–orbit splittings at the band edges", "method": {"name": "r²SCAN with spin–orbit coupling", "program": "dft", "known_error": "In our tests on 11 semiconductors with no atom heavier than tellurium, r²SCAN's split-off energies were typically 5% under the measured ones (in Carrier and Wei, arXiv:cond-mat/0403409), while its gaps are usually too narrow, and its spin splittings have had only one test against measurement (Sakano et al., arXiv:1205.3005)."}, "notes": ["The bands, and so the gap, were made self-consistent with spin–orbit coupling, with no atom moved.", "Coordinates of k are in the reciprocal axes of the conventional cell.", "The remaining notes are on the crystal's structure and ground state.", "The gap in r²SCAN is typically 20 to 30% too narrow, by our tests.", "With spin–orbit coupling a gap in r²SCAN is usually too narrow, so it needn't be nearer the real one than the gap without."], "structure": {"cell": {"a": 8.3}, "sites": [["Zn", "8c", 0.1804, 0.1804, 0.1804], ["P", "12d", 0.25, 0.5, 0], ["N", "24g", 0.1423, 0.1423, 0.4172], ["Te", "2a", 0, 0, 0]], "relaxed_in": "r²SCAN", "starting_structure": "a guess, made by putting other elements into another crystal's structure, and relaxing or resizing it with learned potentials"}, "values": {"r²SCAN_gap_without_the_coupling_eV": 5.0, "r²SCAN_gap_with_the_coupling_eV": 4.87, "valence_top_at": "near k = (0.58, 0.42, 0.42)", "conduction_bottom_at": "Γ", "valence_spin_splitting_meV": 0, "conduction_spin_splitting_meV": 0, "conduction_spin_splitting_coefficient_α_eV_Å": "under 0.05"}, "ground_state": {"method": "r²SCAN", "program": "dft", "energy_above_hull_meV_per_atom": 0, "magnetic_order": "none"}, "notes_on_the_results": {"notes": ["Without the coupling, the valence edge at N has three levels within 159 meV. With it, the second pair of levels there lies 186 meV lower than the first, and the third 233 meV lower. The closest fit to one threefold level has a split-off energy of 156 meV, with the reverse of the coupling's sign in p orbitals. That doesn't count as a value, since without the coupling another level lies only 272 meV beyond them, and may be among those pairs.", "Without the coupling, the conduction edge isn't a threefold level that lies clear of the other bands, so it gets no split-off energy.", "Spins at the valence edge: the band's two branches lie within 1 meV of each other. The edge is a valley away from the k-points at which time reversal makes them meet, so it has no linear coefficient. Of such points the band comes nearest to the edge at N, 30 meV lower, near which its branches part by 2αk, with α of 0.13 eV Å along [1 1 0], under 0.05 along [1 −1 0], and next to nothing at right angles to both.", "Spins at the conduction edge: the band's two branches lie within 1 meV of each other. Near Γ they have no splitting that is linear in k, or one with a coefficient under 0.05 eV Å."]}, "run_times": {"this_property": ["r²SCAN+SOC single point with band energies (23 atoms, 32 k-points, with a search for the band edges over many further k-points): 48 s on 16 vCPUs (AMD EPYC)."]}}